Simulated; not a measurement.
{"material": "amorphous Ga₇₉Ge₂₁ oxide", "family": "amorphous oxide semiconductors", "design": {"base": "Ga", "second": "Ge", "second_percent": 21, "third": null, "third_percent": 0, "fourth": null, "fourth_percent": 0}, "nominal_atomic_percent": {"Ga": 30.33, "Ge": 8.06, "O": 61.61}, "method": "One cell of this glass, which learned potentials quenched from the melt and DFT then relaxed. One cell's values scatter about the glass's. Springs kept the hot anions from pairing. So fast a quench leaves more disorder than a real glass has, and the composition may really crystallise or unmix. VASP then calculated the cells in r²SCAN+rVV10 at one k-point, without spin. A cell counts as relaxed if no force is over 0.15 eV/Å. A learned potential proposes how the ions follow a strain or a field, and directions in which it slides are pinned. That can leave one cell's modulus a fifth too high. The moduli are Voigt's averages, an upper bound. Neighbours are counted within 1.32 times the cation's usual distance to its three nearest anions, and their means are over the cations. The mean bond length averages each kind of bond's median. The formation energy is from the elements' crystals and molecules, whose runs had their own cutoff and k-meshes, with no correction. The electrons' responses are plain r²SCAN's. The spectrum is of independent electrons on a finer mesh, with the empty bands raised by HSE06's shift. Tauc's line is fitted where α is 30,000 to 200,000 per cm, and no gap is given where it ends well below the cells' lowest transitions. The index is at 633 nm, from ε∞ in a finite field, with that spectrum's dispersion.", "check_against_measurements": {"summary": "Against measurements on dense films and bulk glasses of oxides and oxynitrides, this method's mean error, and its root-mean-square error in a change, were: density 1% low and 5% (45 cases); Young's modulus 18% low and 21% (29 cases); index 1% high and 3% (34 cases); dielectric constant κ 3% low and 37% (76 cases); Tauc gap 13% low and 23% (31 cases, and 1 with no value). Over amorphous materials of all sorts, they were 1% high and 2% for 50 bond lengths, and 1% high and 13% for 53 coordination numbers. No formation energy or thermal conductivity was compared.", "properties": {"density": {"bar": "met", "least_change_taken_as_resolved": "12%"}, "Young's modulus": {"bar": "missed, with an error in a change of 21% (23% among films), against a bar of 11% and 64% for predicting no change", "least_change_taken_as_resolved": "26%"}, "refractive index": {"bar": "missed, with an error in a change of 4.1% among films, against a bar of 3.5% and 19% for predicting no change", "least_change_taken_as_resolved": "7%"}, "dielectric constant κ": {"bar": "missed, with an error in a change of 37% (45% among films), against a bar of 15% and 90% for predicting no change", "least_change_taken_as_resolved": "57%"}, "mean bond length": {"bar": "missed, with an error in a change of 2.7% among films, against a bar of 2% and 22% for predicting no change", "least_change_taken_as_resolved": "4%"}, "mean coordination number": {"bar": "missed, with an error in a change of 13% (15% among films), against a bar of 10% and 69% for predicting no change", "least_change_taken_as_resolved": "17%"}}}, "atoms_in_the_cell": {"Ga": 30, "Ge": 8, "O": 61}, "density_g_per_cm3": 4.981, "youngs_modulus_gpa": 94.272, "mean_coordination": 4.474, "mean_bond_length_angstrom": 1.869, "formation_energy_ev_per_atom": -1.932, "static_dielectric_constant": 11.016, "refractive_index": 1.852, "bulk_modulus_gpa": 96.674, "shear_modulus_gpa": 35.243, "electronic_dielectric_constant": 3.337, "hse06_gap_between_levels_at_gamma_ev": 3.568, "failures": [], "structure_from_the_learned_potential": {"cubic_cell_side_angstrom": 10.731, "positions_angstrom": {"Ga": [[6.876, 3.068, 0.067], [0.463, 10.15, 0.649], [5.334, 0.523, 9.663], [0.647, 4.366, 8.856], [1.695, 1.414, 9.309], [2.818, 9.23, 9.164], [5.177, 4.708, 2.416], [2.435, 7.009, 2.429], [5.629, 0.579, 2.135], [3.609, 0.49, 6.728], [1.555, 2.981, 6.267], [10.073, 7.519, 4.996], [7.579, 3.063, 3.043], [4.601, 8.078, 6.124], [1.359, 9.137, 6.689], [6.363, 10.295, 4.897], [7.318, 6.717, 6.589], [6.804, 7.301, 3.816], [4.295, 1.987, 4.247], [0.913, 9.81, 3.772], [10.469, 7.743, 9.208], [3.03, 10.14, 1.892], [7.963, 6.432, 10.282], [8.743, 0.284, 2.84], [8.202, 1.001, 8.46], [10.599, 5.2, 1.147], [9.824, 2.27, 0.445], [6.278, 8.721, 8.974], [5.279, 7.808, 1.17], [5.546, 2.997, 7.885]], "Ge": [[9.347, 10.502, 6.038], [3.752, 3.487, 10.537], [9.365, 8.182, 1.75], [2.418, 6.381, 10.282], [10.094, 4.107, 4.268], [4.777, 5.074, 5.503], [8.268, 4.185, 8.263], [1.812, 5.973, 5.305]], "O": [[4.682, 9.571, 9.473], [1.426, 10.405, 5.402], [5.913, 1.397, 0.459], [3.159, 1.879, 10.343], [0.964, 8.864, 8.466], [8.712, 7.361, 8.865], [6.247, 5.947, 5.162], [4.878, 1.314, 8.049], [6.079, 7.905, 7.338], [5.675, 8.58, 4.686], [7.728, 8.052, 2.399], [9.342, 10.011, 1.47], [7.015, 10.552, 3.185], [1.882, 4.775, 6.539], [2.285, 5.696, 3.653], [7.39, 2.666, 7.797], [4.617, 4.074, 6.865], [8.238, 7.35, 5.144], [7.923, 4.592, 9.995], [10.546, 8.415, 0.26], [6.021, 2.133, 3.303], [1.319, 2.784, 8.145], [10.593, 5.686, 4.928], [1.349, 6.274, 1.071], [8.787, 1.968, 2.036], [10.029, 8.909, 6.324], [4.536, 4.041, 4.093], [3.628, 6.937, 0.947], [0.745, 6.162, 9.337], [5.59, 6.522, 2.559], [9.166, 6.43, 1.007], [9.773, 0.047, 4.326], [10.459, 8.194, 3.244], [0.221, 1.005, 10.408], [6.455, 7.53, 10.442], [7.608, 10.561, 6.171], [7.124, 5.288, 7.614], [2.4, 0.178, 8.192], [3.015, 2.016, 5.71], [8.353, 2.067, 10.061], [3.173, 7.408, 9.123], [3.87, 0.889, 2.744], [4.89, 9.567, 1.563], [1.159, 0.071, 2.26], [5.367, 3.579, 9.71], [3.712, 6.486, 5.728], [1.228, 7.587, 5.62], [7.059, 10.439, 9.106], [8.36, 3.871, 4.438], [3.875, 3.99, 1.432], [2.285, 9.843, 0.148], [0.235, 2.84, 5.04], [2.68, 4.663, 9.774], [3.427, 9.247, 6.816], [2.466, 8.723, 3.039], [9.706, 0.728, 7.474], [9.872, 4.339, 7.762], [10.692, 3.822, 10.625], [10.362, 4.119, 2.546], [6.817, 4.08, 1.659], [4.954, 0.588, 5.375]]}}, "structure_relaxed_by_dft": {"cubic_cell_side_angstrom": 10.675, "positions_angstrom": {"Ga": [[6.856, 3.027, 0.102], [0.437, 10.097, 0.64], [5.64, 0.335, 9.656], [0.67, 4.329, 8.907], [1.71, 1.378, 9.241], [3.02, 9.239, 9.307], [5.075, 4.67, 2.499], [2.411, 7.099, 2.309], [5.58, 0.601, 2.187], [3.83, 0.518, 6.812], [1.557, 2.848, 6.225], [9.854, 7.439, 5.012], [7.529, 3.132, 3.007], [4.667, 8.027, 6.038], [1.596, 9.029, 6.792], [6.549, 10.354, 5.019], [7.102, 6.449, 6.343], [6.674, 7.303, 3.676], [4.292, 2.013, 4.299], [0.743, 9.732, 3.754], [10.315, 7.79, 9.127], [2.973, 10.169, 1.986], [7.874, 6.28, 10.398], [8.686, 0.364, 2.743], [8.21, 0.921, 8.095], [10.582, 5.129, 1.24], [9.714, 2.215, 0.299], [6.653, 8.46, 8.887], [5.246, 7.835, 1.099], [5.621, 2.979, 7.893]], "Ge": [[9.658, 10.415, 6.018], [3.708, 3.546, 10.457], [9.261, 8.142, 1.716], [2.335, 6.444, 10.123], [10.038, 4.03, 4.336], [4.284, 4.981, 5.602], [8.305, 4.113, 8.216], [1.736, 6.051, 5.182]], "O": [[4.9, 9.359, 9.454], [0.889, 10.235, 5.584], [5.954, 1.343, 0.496], [3.044, 1.967, 10.37], [0.829, 8.963, 8.445], [8.494, 7.468, 9.055], [5.796, 5.885, 5.148], [5.042, 1.25, 8.142], [6.132, 7.819, 7.224], [5.789, 8.654, 4.683], [7.548, 8.067, 2.201], [9.249, 9.98, 1.394], [6.996, 10.601, 3.236], [2.272, 4.564, 5.97], [2.287, 5.827, 3.555], [7.437, 2.659, 7.594], [4.54, 3.964, 6.952], [8.091, 6.849, 4.835], [7.976, 4.49, 9.966], [10.503, 8.332, 0.292], [5.941, 2.252, 3.222], [1.415, 2.806, 8.091], [10.561, 5.611, 5.013], [1.341, 6.233, 1.01], [8.702, 2.047, 1.93], [9.425, 8.672, 6.315], [4.305, 3.969, 4.117], [3.516, 7.151, 0.775], [0.661, 6.192, 9.208], [5.388, 6.536, 2.539], [9.119, 6.326, 1.132], [9.676, 10.64, 4.199], [10.306, 8.093, 3.234], [0.221, 0.967, 10.295], [6.319, 7.27, 10.373], [7.839, 0.165, 6.211], [7.154, 5.265, 7.651], [2.574, 0.113, 8.235], [2.949, 1.782, 5.702], [8.26, 2.015, 9.859], [3.027, 7.455, 8.874], [3.823, 0.928, 2.828], [4.835, 9.563, 1.617], [1.089, 0.112, 2.278], [5.364, 3.587, 9.695], [3.5, 6.599, 5.847], [1.07, 7.595, 5.686], [7.273, 10.252, 9.023], [8.296, 3.865, 4.452], [3.781, 4.174, 1.369], [2.3, 9.829, 0.228], [0.112, 2.71, 5.158], [2.651, 4.727, 9.618], [3.466, 9.315, 6.51], [2.383, 8.751, 3.131], [9.931, 0.711, 7.488], [9.912, 4.317, 7.712], [10.654, 3.785, 10.608], [10.454, 4.047, 2.651], [6.749, 4.175, 1.639], [5.159, 0.764, 5.464]]}}, "run_times": ["melt and quench on the learned potential PET-MAD-S 1.6 (with VASP's single points, to correct its pressure), 6 runs (99 atoms): 2,611 to 7,047 s each on 16 vCPUs (AMD EPYC).", "r²SCAN+rVV10 relaxation in VASP, 6 runs (99 atoms): 948 to 2,431 s each on 16 vCPUs (AMD EPYC, Intel Xeon).", "r²SCAN response to a field in VASP, 4 runs (99 atoms): 2,115 to 3,716 s each on 16 vCPUs (AMD EPYC).", "r²SCAN+rVV10 force constants in VASP, 4 runs (99 atoms): 1,141 to 1,632 s each on 16 vCPUs (AMD EPYC).", "r²SCAN+rVV10 elastic constants in VASP, 6 runs (99 atoms): 1,339 to 2,789 s each on 16 vCPUs (AMD EPYC, Intel Xeon).", "HSE06 levels in VASP, 4 runs (99 atoms): 268 to 425 s each on 16 vCPUs (AMD EPYC).", "r²SCAN optical spectrum in VASP, 4 runs (99 atoms): 1,278 to 2,394 s each on 16 vCPUs (AMD EPYC, Intel Xeon)."]}